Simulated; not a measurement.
{"formula": "MnInHfS3", "space_group": "Cmcm", "property": "lattice thermal conductivity", "of": {"temperature_K": 600}, "method": {"name": "the phonons' Boltzmann equation with three-phonon, four-phonon and isotope scattering but none by electrons or spins, and wave-like tunnelling between branches, on forces from r²SCAN", "program": "The DFT code, phono3py 4.13 and FourPhonon 1.3, with our own scripts for the force constants", "known_error": "In our tests near 300 K, some in PBEsol, crystals that were too anharmonic for this method or had imaginary modes came out at 0.3 to 4 times the measured value."}, "notes": ["The crystal is taken as perfectly ordered, and any mixing of its elements on one kind of site, as in a solid solution, would usually lower the conductivity, and greatly if their masses differ widely.", "The forces are those of the antiferromagnetic state that was calculated, at 0 K. Heat that the spins carry is left out, and so is their scattering of phonons. That scattering would lower the lattice's part, above all where the spins are disordered. In r²SCAN the crystal has no gap, or one of under 0.1 eV. Heat that electrons carry, which is most of a good metal's, is left out, and so is their scattering of phonons. In our test, InAs, InSb and black phosphorus, whose calculated gaps are under 0.1 eV, came within 13% of their measured conductivities. Cu, TiC and θ-TaN came within 15% of the lattice's part in published calculations that have that scattering, but W was 4 times as high. Al was about 2 to 3.5 times as high as published even without it. TiN, HfN, TaC and NbC, which were checked for their high values, were 4 to 9 times as high as published lattice parts.", "An element's sites are numbered in the order in which the structure lists them.", "The supercells' electrons are smeared by 0.2 eV, which weakens any anomaly that comes from the Fermi surface.", "Wavevectors q are in the reciprocal axes of the conventional cell. After ≡ comes the shortest equivalent one.", "The values leave out spin–orbit coupling.", "The remaining notes are on the crystal's structure and ground state.", "Without a U, r²SCAN can turn an insulating sulfide or selenide with moments into a metal, as r²SCAN did GaV₄S₈ in our tests, though most such metals had no gap in HSE06 either.", "r²SCAN can give a metal moments that are too large, or that the real one lacks, and can choose the wrong order."], "caution": "Some of these results are doubtful; see the notes after them.", "values": {"conductivity_W_per_m_K": null}, "structure": {"cell": {"a": 3.637, "b": 13.741, "c": 10.045}, "sites": [["Mn", "4c", 0, 0.4069, 0.25], ["In", "4c", 0, 0.7282, 0.25], ["Hf", "4a", 0, 0, 0], ["S", "4c", 0, 0.0295, 0.25], ["S", "8f", 0, 0.37, 0.0189]], "relaxed_in": "r²SCAN", "starting_structure": "a calculated one from the Open Quantum Materials Database"}, "ground_state": {"method": "r²SCAN", "program": "dft", "energy_above_hull_meV_per_atom": 121, "magnetic_order": "antiferromagnetic"}, "notes_on_the_results": {"notes": ["The conductivity isn't settled, since at 600 K the calculated widths of its phonons are on average 16.9% of their frequencies, counting none as over 100%, and we trust this perturbation theory only up to 8%. Without four-phonon scattering, whose calculated rates are unsure once they are so high, the mean width would be 7.3%. The fitted force constants give no imaginary phonon.", "The solution itself came to 0.44 W/(m K), as a mean over directions. That and the figures below may be far off, and count as no values. In our tests, crystals that were too anharmonic mostly came out at 0.4 to 0.9 times their measured conductivities, but CuI at 4 times. The force constants were fitted to the forces in 58 randomly displaced supercells, without the long-range forces of Born charges, which need a gap.", "By direction, the solution came to 0.59 W/(m K) along a, 0.20 along b and 0.54 along c.", "The heat capacity is 1.94 MJ/(m³ K). In displacements as large as classical thermal motion's, the cubic forces are 30% of the harmonic ones. The strongest bonds set that figure, which says little of a loosely held atom. Over all the modes, most of which carry little heat, the phonons' widths are on average 16.9% of their frequencies, and would be 7.3% without four-phonon scattering. Four-phonon collisions make 39% of the scattering of those that carry the heat.", "Half of the heat is carried by phonons below 74 cm⁻¹, and nine tenths below 275, in a spectrum that reaches 364 and whose widest gap runs from 136 to 198. Half is carried by free paths of over 0.99 nm, in modes that hold 4.1% of the heat capacity. Half is carried by phonons that are faster than 1.6 km/s, and half by those that live longer than 0.62 ps. These medians follow whichever modes still carry the heat, so more scattering can raise them. Those figures are of the mean over directions. In the worst one, half of the heat is carried by modes that hold 0.05% of the heat capacity, and the carriers' velocities have a median component that way of 1.2 km/s, and their lifetimes a median of 7.8 ps. In the best, those are 3.0%, 1.5 km/s and 0.57 ps.", "By frequency, in steps of 50 cm⁻¹ from zero, the shares of the heat are 37, 24, 7, 0, 14, 10 and 7%, with 1% above 350. By branch, counted from the lowest at each wavevector, the first 6 carry 17, 11, 4, 1, 2 and 2%, and the other 30 together 63%.", "These are the 8 modes with the largest shares of the heat on this mesh of 750 wavevectors, each with its number of equivalent wavevectors, its frequency, speed and lifetime, and their joint share: branch 1 at q = (0, 1/5, 1/5), ×4, 16 cm⁻¹, 2.0 km/s, 17 ps, 3.8%; branch 2 at q = (1/15, 0, 0), ×2, 14 cm⁻¹, 2.1 km/s, 20 ps, 2.9%; branch 2 at q = (0, 0, 1/5), ×2, 15 cm⁻¹, 2.2 km/s, 16 ps, 2.6%; branch 2 at q = (1/15, 1/5, 0), ×4, 17 cm⁻¹, 2.0 km/s, 8.7 ps, 1.7%; branch 1 at q = (1/15, 1/5, 0), ×4, 14 cm⁻¹, 2.0 km/s, 7.9 ps, 1.6%; branch 3 at q = (0, 1/5, 0), ×2, 14 cm⁻¹, 2.7 km/s, 9.2 ps, 1.5%; branch 1 at q = (0, 0, 1/5), ×2, 13 cm⁻¹, 1.9 km/s, 9.8 ps, 1.2%; branch 1 at q = (1/15, 1/5, 1/5), ×8, 18 cm⁻¹, 1.7 km/s, 4.6 ps, 1.2%. The modes nearest Γ also stand for the longer waves that the mesh misses, so their shares, and those of the lowest frequencies, depend on the mesh. The four-phonon rates are sampled at random, so the lifetime and share of a mode that is scattered mostly that way can be far off.", "It would be 57% higher without four-phonon scattering, 1% higher with one isotope of each element, and 1% lower by relaxation times, which treat every collision as resisting the flow. Tunnelling between modes gives 37% of it, or 0.17 W/(m K), which is left out of the shares of the heat above. Our own correction for the longest sound waves, which phono3py's mesh samples poorly, gives 5% of the conductivity. In grains of 100 nm, whose walls scatter every phonon, it is 0.42 W/(m K), or 95% as much. That includes 0.17 W/(m K) of tunnelling, which was calculated again with the walls' scattering added to the modes' widths. Of the heat in those grains, tunnelling aside, half is carried below 80 cm⁻¹ and nine tenths below 281, and the lowest three branches carry 28%. With tunnelling, the conductivity within such a grain is 0.57 W/(m K) along a, 0.19 along b and 0.51 along c. Tunnelling isn't calculated again for the mean values without four-phonon scattering and with one isotope of each element, but is held at 0.17 W/(m K).", "By the fitted force constants, the lowest optical mode at Γ is 34 cm⁻¹, moving the atoms mostly along a, with 97% of its kinetic energy on In; and the lowest mode of the waves that double the cell, at the zone-boundary point q = (1, 0, 0) ≡ (0, 1, 0), is 20 cm⁻¹, moving the atoms mostly along a, with 36% of its kinetic energy on In, 34% on Hf, 19% on S (12% on S2) and 11% on Mn. Under 40 cm⁻¹ the fit can be off by tens of cm⁻¹, and can hide a weak instability. A mode can be low because its atoms are heavy, so these shares needn't show which atom is held most loosely.", "At 600 K its phonons are strongly damped. Heat then also shifts their frequencies, which is left out, and can change the value by a third or more.", "A separate calculation of its harmonic spectrum, by frozen waves, found no imaginary mode at its own wavevectors.", "The remaining notes are on the crystal's structure and ground state.", "The crystal's relaxation moved far from the starting structure."]}, "run_times": {"this_property": ["Drawing of randomly displaced supercells: 2 s on 4 vCPUs (AMD EPYC).", "r²SCAN single point, 62 runs (spin-polarised): from 48 s (72 atoms, 14 k-points) to 11 min (120 atoms, 24 k-points) on 16 vCPUs, summing to 3.4 h.", "phono3py and FourPhonon, phonon Boltzmann transport with three-phonon scattering and randomly sampled four-phonon processes, after a fit of force constants to given forces (12 atoms, 750 three-phonon q-points): 3.0 min on 16 vCPUs (AMD EPYC).", "Together these used 55 vCPU-hours."]}}